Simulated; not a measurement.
{"formula": "RbHg2VBr8", "space_group": "P-1", "property": "band gap", "method": {"name": "HSE06, without phonons or spin–orbit coupling, but for the values that name the coupling", "program": "dft", "known_error": "In our tests on 44 magnetic insulators of 3d metals, HSE06 missed the measured gap, mostly an edge of absorption, by 0.7 eV on average, and was usually too wide."}, "notes": ["Whether the gap is direct is judged in the zone of the magnetic cell, which is twice as large as the crystal's primitive cell and folds its bands.", "HSE06 can hold up moments and open a false gap in a compound that is really a metal, as many with one d electron or a mixed valence are.", "That is with the moments along c, and is only an estimate, since a magnet's band edges may be other states in the two methods.", "The remaining notes are on the crystal's structure and ground state.", "r²SCAN+rVV10 can choose the wrong magnetic order, or give one to a crystal that really has none."], "caution": "The crystal's structure or ground state is in some doubt; see the notes after the results.", "structure": {"cell": {"a": 6.614, "b": 6.977, "c": 8.798, "alpha": 71.45, "beta": 81.66, "gamma": 83.19}, "sites": [["Rb", "1a", 0, 0, 0], ["Hg", "2i", 0.4972, 0.5393, 0.2227], ["V", "1g", 0, 0.5, 0.5], ["Br", "2i", 0.0714, 0.5223, 0.773], ["Br", "2i", 0.1719, 0.8171, 0.3613], ["Br", "2i", 0.3403, 0.2806, 0.4809], ["Br", "2i", 0.505, 0.7857, 0.9361]], "relaxed_in": "r²SCAN+rVV10", "starting_structure": "a calculated one from the Alexandria database"}, "values": {"band_gap_eV": 2.5, "gap_type": "indirect, but nearly direct", "least_direct_gap_eV": 2.51, "band_gap_with_spin_orbit_eV": 2.49}, "ground_state": {"method": "r²SCAN+rVV10", "program": "dft", "energy_above_hull_meV_per_atom": 42, "band_gap_eV": 0.89, "band_gap_with_spin_orbit_eV": 0.89, "magnetic_order": "antiferromagnetic"}, "notes_on_the_results": {"notes": ["The gap with spin–orbit coupling is HSE06's, less the 0.01 eV that the coupling takes from the gap in r²SCAN+rVV10 on this structure.", "The remaining notes are on the crystal's structure and ground state.", "The crystal's relaxation moved far from the starting structure."]}, "run_times": {"this_property": ["HSE06 single point with band energies (24 atoms, 12 k-points, bands at 6 k-points, spin-polarised): 2.0 min on 32 vCPUs (Intel Xeon)."]}}